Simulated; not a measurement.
{"material": "amorphous As₃₁Ge₁₃Se₅₆", "nominal_atomic_percent": {"As": 31.0, "Ge": 13.0, "Se": 56.0}, "how_its_cells_were_made": "A learned potential (a NEP) cooled 6 melts of about 100 atoms (starting temperature 1200 K) at 0.7 K/ps, under 0.3 GPa, and another, PET-MAD, annealed them. VASP, in r²SCAN+rVV10 without spin, then relaxed each glass's atoms and volume at 0 K. The melts were cooled under a load, which was chosen to bring six trial glasses near their measured densities. So fast a quench leaves more disorder than a real glass has, and the composition may really crystallise or unmix.", "cell": "Number 3 of 6. One cell's values scatter about the glass's.", "atoms_in_the_cell": {"As": 30, "Ge": 13, "Se": 55}, "structure": {"method": "A learned potential's quench, last relaxed in r²SCAN+rVV10 by our DFT code.", "cubic_cell_side_angstrom": 14.22, "positions_angstrom": {"As": [[7.54, 2.76, 2.77], [7.41, 11.58, 2.23], [4.6, 11.51, 12.02], [12.57, 7.9, 7.54], [2.43, 2.31, 3.97], [13.93, 0.7, 6.02], [10.04, 10.87, 13.47], [8.09, 11.83, 12.28], [10.87, 9.62, 6.83], [1.59, 8.89, 5.72], [12.4, 1.53, 13.84], [13.37, 12.58, 1.46], [3.0, 12.66, 13.52], [1.67, 6.96, 10.88], [0.46, 0.82, 3.62], [9.1, 4.29, 5.65], [12.92, 6.51, 12.49], [3.15, 10.81, 5.75], [10.52, 6.48, 1.1], [5.99, 0.57, 13.38], [14.1, 11.07, 13.8], [12.98, 12.54, 9.19], [13.42, 3.62, 9.81], [9.12, 6.43, 6.94], [8.65, 4.98, 14.1], [3.07, 11.53, 8.16], [7.99, 6.85, 9.66], [8.31, 5.1, 3.5], [6.07, 5.13, 13.28], [11.85, 10.73, 2.25]], "Ge": [[13.75, 11.72, 5.47], [0.18, 4.05, 6.4], [0.92, 4.04, 3.09], [8.22, 4.5, 10.51], [7.58, 1.99, 7.83], [4.85, 7.16, 10.53], [6.07, 8.73, 2.78], [3.99, 5.37, 1.8], [4.0, 7.08, 4.86], [10.95, 9.62, 10.52], [4.96, 13.98, 7.34], [0.09, 0.57, 11.39], [7.79, 13.97, 5.04]], "Se": [[0.75, 7.76, 12.94], [4.89, 7.47, 1.07], [2.1, 10.87, 0.63], [2.25, 2.85, 6.28], [10.66, 5.06, 2.98], [3.48, 5.41, 11.4], [5.44, 0.16, 5.01], [2.97, 7.27, 6.96], [6.91, 3.55, 6.21], [0.15, 5.64, 4.67], [5.45, 1.62, 8.74], [2.47, 8.3, 3.52], [8.84, 2.75, 0.71], [1.68, 5.33, 1.23], [1.68, 12.24, 4.5], [1.06, 2.11, 9.85], [9.93, 8.68, 12.47], [11.49, 11.72, 11.43], [2.64, 13.86, 7.73], [8.39, 11.75, 4.49], [13.07, 9.24, 0.79], [12.92, 8.47, 9.83], [12.51, 2.61, 6.36], [4.59, 13.7, 0.81], [8.22, 9.29, 1.95], [0.52, 0.93, 13.72], [5.04, 3.59, 0.61], [5.92, 6.69, 8.45], [9.72, 8.1, 5.35], [14.05, 10.94, 7.72], [12.13, 13.42, 5.32], [4.4, 4.86, 4.07], [11.28, 5.87, 7.83], [9.97, 4.63, 12.17], [12.94, 9.84, 4.28], [0.43, 5.23, 8.43], [6.31, 10.7, 13.48], [0.0, 4.54, 11.9], [8.21, 13.85, 13.6], [0.66, 12.62, 10.68], [6.86, 7.68, 11.69], [9.31, 2.81, 9.21], [8.63, 14.16, 7.25], [5.55, 11.85, 8.15], [6.34, 3.48, 11.56], [11.43, 13.74, 0.64], [6.19, 7.96, 5.02], [9.12, 1.19, 3.66], [12.0, 1.07, 11.43], [12.51, 5.44, 0.41], [3.21, 8.85, 10.57], [13.32, 2.56, 2.59], [5.33, 13.68, 11.35], [5.13, 10.87, 2.71], [9.38, 9.75, 8.74]]}}, "density": {"method": "The volume that VASP's r²SCAN+rVV10 gave after the learned potential's quench.", "known_error": "It was about 4% under the measured density in 32 chalcogenide glasses and films.", "g_per_cm3": 4.35}, "thermal_conductivity": {"method": "Calculated by the harmonic theory of Allen and Feldman, in r²SCAN+rVV10 without spin, by our plane-wave PAW DFT code. That relaxed the cell's atoms again at its volume, to 0.003 eV/Å, and found its force constants by perturbation theory, at 300 eV and Γ. They were interpolated to 4×4×4 wavevectors. The long-ranged forces of the Born charges are left out in this cell, where the filled and empty levels at that k-point, which may be a defect's, lie within 0.5 eV, and the levels there are smeared by 0.05 eV. A mode's diffusivity sums its couplings to the others by the heat flux, and we gave that sum's delta function a Gaussian's standard deviation of 0.41 meV, which is four spacings of the lower half of the modes. The modes have Bose–Einstein statistics, and the structure is frozen at every temperature. Anharmonicity, the long free paths of sound waves, any electrons' heat and a film's interfaces are left out.", "known_error": "It usually reads low, and it failed its check on changes. For about 35 chalcogenide glasses and films at room temperature, it gave a median of about 0.75 of the measured value, and 0.6 to 1.15 for eight in ten. Most bulk selenides read about 0.7, as did Ge₂Sb₂Te₅, the best-measured film, while one laboratory's films and two Te-rich glasses mostly read high. It followed the changes among bulk Ge–Ga–Se glasses, but among like tellurides it did worse than assuming none. Other temperatures are unchecked, and many such glasses soften or crystallise below 600 K.", "at_300_k_w_per_m_k": 0.15, "along_x_y_and_z_at_300_k_w_per_m_k": [0.127, 0.142, 0.179], "by_temperature_w_per_m_k": {"100 K": 0.136, "150 K": 0.143, "200 K": 0.147, "250 K": 0.149, "300 K": 0.15, "400 K": 0.151, "500 K": 0.151, "600 K": 0.151}}, "run_times": ["r²SCAN+rVV10 relaxation, perturbation theory and Allen–Feldman sums in our DFT code (98 atoms): 959 s on 16 vCPUs (AMD EPYC)."]}